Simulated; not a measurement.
{"formula": "Rb2VCl5F", "space_group": "I4mm", "property": "orbital make-up of the electronic states", "method": {"name": "r²SCAN+U+rVV10 (U = 1 eV on V), with Löwdin's projections of the states", "program": "our DFT code", "known_error": "In our tests on eleven compounds of Cr to Ni, VASP's U, which acts on other orbitals than our DFT code's, gave the d states 1 to 9 points more of the valence edge, in one made the lowest empty state another band's, and moved the d states' centre up by up to 0.4 eV and the anion's p down by up to 0.6 in the five where those were compared, while another choice of orbitals often changes a share by 10 to 60% of itself."}, "notes": ["Our DFT code projects the states on free atoms' orbitals, made orthogonal by Löwdin's method, and our own script averages over energy, so counts and shares are approximate.", "A shell's centre is the mean energy of the middle 80% of its filled states, over all its element's atoms, and its marks are the means around their 10% and 90% points. Its count includes its share of the bonds, so a formally empty shell has one too.", "What a shell has below the lowest energy that is counted, as in the 2s bands of N, O and F, is left out, so its count can be short.", "Energies are from the valence-band top, and states are counted down to −12 eV, or −17 for Rb 4p. A shell may have gaps between its marks, so its centre is a mean and needn't be a level. Weight in a distant band can pull a mark far out, and the centre too.", "The U lowers the filled states of the shell that it acts on and raises the empty ones, so these figures depend on its size.", "The shares of the highest filled and the lowest empty state are means over any states that are degenerate with them. Those within 0.3 eV can differ, since a flatter band nearby can outweigh that state.", "The rest of the states lies in shells that aren't named, such as most elements' outer s, or in no orbital, as between the atoms. Most metals' empty p shells aren't projected on, so their neighbours' counts and shares take in part of that weight.", "These states are calculated without spin–orbit coupling, which would split Rb 4p.", "The remaining notes are on the crystal's structure and ground state.", "In our tests on five chlorides and bromides, the gap in r²SCAN with a U was up to 1.5 eV too narrow. We have tested no fluoride, whose gap may be several eV too narrow.", "r²SCAN+U+rVV10 can choose the wrong magnetic order, or give one to a crystal that really has none.", "A U can give moments to a compound with one d electron that really has none, as it does the metal SrVO₃, and VO₂, whose ions really pair."], "caution": "The crystal's structure or ground state is in some doubt; see the notes after the results.", "structure": {"cell": {"a": 7.061, "c": 9.207}, "sites": [["Rb", "4b", 0, 0.5, 0], ["V", "2a", 0, 0, 0.2513], ["Cl", "2a", 0, 0, 0.0041], ["Cl", "8c", 0.2351, 0.2351, 0.2502], ["F", "2a", 0, 0, 0.4436]], "relaxed_in": "r²SCAN+U+rVV10 (U = 1 eV on V)", "starting_structure": "a calculated one from the Alexandria database"}, "values": {"filled_shells": {"Rb 4p": {"electrons_per_atom": 6.0, "centre_eV": -8.68, "lower_mark_eV": -8.7, "upper_mark_eV": -8.6}, "V 3d": {"electrons_per_atom": 3.1, "centre_eV": -2.66, "lower_mark_eV": -4.7, "upper_mark_eV": -0.1}, "Cl 3p": {"electrons_per_atom": 5.5, "centre_eV": -1.65, "lower_mark_eV": -3.1, "upper_mark_eV": -0.5}, "F 2p": {"electrons_per_atom": 5.5, "centre_eV": -4.45, "lower_mark_eV": -5.2, "upper_mark_eV": -2.6}}, "shares_within_0.3_eV_of_the_valence_band_top_percent": {"Cl 3p": 53, "V 3d": 45, "the rest": 2}, "shares_within_0.3_eV_of_the_conduction_band_bottom_percent": {"V 3d": 78, "Cl 3p": 13, "F 2p": 7, "the rest": 2}, "shares_of_the_highest_filled_state_percent": {"V 3d": 52, "Cl 3p": 47, "the rest": 1}, "shares_of_the_lowest_empty_state_percent": {"V 3d": 81, "Cl 3p": 9, "F 2p": 7, "the rest": 3}}, "ground_state": {"method": "r²SCAN+U+rVV10", "program": "our DFT code", "energy_above_hull_meV_per_atom": 4, "magnetic_order": "antiferromagnetic"}, "notes_on_the_results": {"notes": ["The highest energy at which Rb 4p holds most of the states is −8.57 eV, and the next band begins 3.30 eV above that.", "The remaining notes are on the crystal's structure and ground state.", "The electrons with a U may settle in several states, and this is the lowest that a search found in this cell."]}, "run_times": {"this_property": ["Our DFT code, r²SCAN+U+rVV10 single point with density of states (18 atoms, 48 k-points, 384-point k-mesh for the density of states, spin-polarised): 2.4 min on 16 vCPUs (Intel Xeon)."]}}